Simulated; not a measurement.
{"formula": "La2PtAu2", "space_group": "C2/m", "property": "relaxed structure and formation energy", "method": {"name": "r²SCAN", "program": "dft", "known_error": "On alloys and other crystals with few anions or none in our tests, it missed measured formation enthalpies by 0.05 eV per atom and volumes by 1.5% on average. Its competing phases and elements may have used any of our builds. Put on one zero, their energies agreed within 0.13 meV per atom in nine of ten, but about one magnetic run in fifty ended in another state."}, "notes": ["The values with spin–orbit coupling rest on a further run, with no atom moved. All the others leave it out.", "The hull is built from a list of measured and predicted phases of these elements, in the same method. Most of those were relaxed by a learned potential and then loosely by DFT, which in a few left the potential's cell as it was.", "In our tests the cohesive energies of 22 transition metals missed by 0.4 eV per atom on average, and a compound carries its elements' errors in proportion.", "The states at the Fermi level are averaged over about 0.1 eV.", "A label such as La1 counts that element's sites, in the structure's order.", "The formation energy is relative to double hcp La, fcc Pt and fcc Au.", "Our list of phases has no other structure of this formula, so none was compared."], "values": {"formation_energy_eV_per_atom": -1.012, "energy_above_hull_meV_per_atom": 28, "cohesive_energy_eV_per_atom": 5.09, "band_gap_eV": 0.0, "states_at_fermi_level_per_eV_per_atom": 0.54, "unenhanced_sommerfeld_coefficient_mJ_per_K2_per_mol_of_atoms": 1.26, "density_g_per_cm3": 11.36, "volume_Å3_per_atom": 25.33, "magnetic_order": "none", "formation_energy_with_spin_orbit_eV_per_atom": -1.006, "band_gap_with_spin_orbit_eV": 0.0, "states_at_fermi_level_with_spin_orbit_per_eV_per_atom": 0.54, "dimensions_of_bonding": 3, "is_polar": false, "nearest_neighbours_Å": {"Pt–Au": 2.77, "La–Pt": 2.99}, "neighbours": {"La1": "3 Pt (2 at 3.00 and 1 at 3.51 Å), 7 Au at 3.17 to 3.40 Å and 2 La at 3.78 and 3.97 Å", "La2": "2 Pt at 2.99 Å, 6 Au (1 at 3.07, 4 at 3.26 and 1 at 3.50 Å) and 6 La at 3.78 to 4.14 Å", "Pt": "4 Au (2 at 2.77, 1 at 2.82 and 1 at 3.56 Å) and 5 La (2 at 2.99, 2 at 3.00 and 1 at 3.51 Å)", "Au1": "3 Pt (2 at 2.77 and 1 at 3.56 Å), 1 Au at 2.82 Å and 6 La at 3.17 to 3.50 Å", "Au2": "1 Pt at 2.82 Å, 1 Au at 3.05 Å and 7 La (1 at 3.07, 4 at 3.26 and 2 at 3.37 Å)"}, "lowest_mixture_of_other_formulas": [{"formula": "LaAu2", "space_group": "P6/mmm", "share_of_atoms": 0.6, "formation_energy_eV_per_atom": -0.885, "structure_is_by_analogy": true}, {"formula": "LaPt", "space_group": "Cmcm", "share_of_atoms": 0.4, "formation_energy_eV_per_atom": -1.273, "structure_is_from": "the Materials Project"}], "energy_above_that_mixture_meV_per_atom": 28}, "structure": {"cell": {"a": 11.166, "b": 4.144, "c": 11.896, "beta": 113.01}, "sites": [["La", "4i", 0.0368, 0, 0.3498], ["La", "4i", 0.1873, 0, 0.1151], ["Pt", "4i", 0.294, 0, 0.6979], ["Au", "4i", 0.3647, 0, 0.4312], ["Au", "4i", 0.4589, 0, 0.108]], "relaxed_in": "r²SCAN", "before_relaxation": {"source": "a calculated one from the Alexandria database", "space_group": "C2/m", "cell": {"a": 11.012, "b": 4.154, "c": 11.932, "beta": 111.53}, "sites": [["La", "4i", 0.0206, 0, 0.3442], ["La", "4i", 0.1847, 0, 0.1174], ["Pt", "4i", 0.2974, 0, 0.6961], ["Au", "4i", 0.3572, 0, 0.4431], ["Au", "4i", 0.4564, 0, 0.1073]]}}, "notes_on_the_results": {"notes": ["DFT reaches this structure both by itself and after a learned potential has taken the relaxation's first steps. No distortion of lower symmetry was looked for, except any that an order of spins or orbitals brings, so the crystal may be unstable against one.", "No lower state came from starting with parallel or opposed spins."]}, "run_times": {"relaxation_and_ground_state": ["The learned potential PET-MAD, first guess at the structure, which DFT may not use (10 atoms): 11 s on 4 vCPUs (AMD EPYC).", "r²SCAN single point, 4 runs (10 atoms): from 16 s (144 k-points, light settings) to 25 s (40 k-points, spin-polarised) on 4 vCPUs (Intel Xeon), summing to 78 s.", "r²SCAN single point, 9 runs: from 5 s to 31 s (both of those: 10 atoms, 144 k-points, spin-polarised, light settings) on 16 vCPUs, summing to 3.0 min.", "r²SCAN relaxation, 2 runs (10 atoms): 23 s (100 k-points, 6 steps) and 35 s (180 k-points, 7 steps) on 16 vCPUs (Intel Xeon).", "r²SCAN single point with band energies (10 atoms, 180 k-points, bands at 294 k-points): 39 s on 16 vCPUs (Intel Xeon).", "r²SCAN single point with density of states (10 atoms, 100 k-points, 800-point k-mesh for the density of states): 27 s on 16 vCPUs (Intel Xeon).", "r²SCAN+SOC single point with density of states (10 atoms, 100 k-points, 800-point k-mesh for the density of states): 81 s on 16 vCPUs (Intel Xeon).", "Together these used 1.8 vCPU-hours."]}}